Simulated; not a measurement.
{"formula": "YSbAs2", "space_group": "Pm", "property": "Mössbauer parameters", "of": {"nucleus": "121Sb"}, "method": {"name": "r²SCAN+rVV10", "program": "dft", "known_error": "In our tests its isomer shifts missed 16 measured ones by 0.5 mm/s on average, and its quadrupole couplings missed 83 measured ones of various elements, three of them Sb's, by 10% in the median."}, "notes": ["The parameters are for atoms at rest. Velocities are for the γ ray of 37.13 keV. The coupling is eQVzz, for the ground level's tabulated quadrupole moment Q of −543 mb (Stone, IAEA, INDC(NDS)-0833, 2021).", "The isomer shift is against InSb, from the density at the nucleus by a straight line that is fitted to the measured shifts of 16 sites. In our tests that line put InSb itself at +0.47 mm/s, and not at zero. How well it ranks similar crystals hasn't been tested.", "Spin–orbit coupling is left out, which can move the gradients at and beside Sb. In our tests it moved some heavy elements' by next to nothing, and Bi's in Bi₂Se₃ by over half."], "structure": {"cell": {"a": 4.19, "b": 4.089, "c": 5.928, "beta": 92.33}, "sites": [["Y", "1a", 0, 0, 0], ["Sb", "1b", 0.3947, 0.5, 0.5608], ["As", "1a", 0.9677, 0, 0.5072], ["As", "1b", 0.4931, 0.5, 0.0139]], "relaxed_in": "r²SCAN+rVV10", "starting_structure": "a calculated one from the Alexandria database"}, "values": {"sites": {"Sb": {"isomer_shift_mm_per_s": -3.89, "quadrupole_coupling_mm_per_s": 3.61, "Vzz_1e21_V_per_m2": -8.22, "asymmetry": 0.24, "Vzz_axis": "at 75° to its shortest bond (to As)"}}}, "ground_state": {"method": "r²SCAN+rVV10", "program": "dft", "energy_above_hull_meV_per_atom": 73, "magnetic_order": "none"}, "notes_on_the_results": {"notes": ["By Löwdin's projections, Sb's valence shell holds 1.79 s and 2.81 p electrons, of which the p orbital along the axis of Vzz holds 1.01 electrons, and the two across it 0.90 each on average. These counts move charge from anions to cations, so they compare only between sites with like neighbours, and to about 0.03 electron. In our tests an imbalance of under 0.2 electron followed the gradient poorly. In a few test crystals an s electron was worth about −19 mm/s of shift, and a p electron +1."]}, "run_times": {"this_property": ["r²SCAN+rVV10 single point with electric field gradients, 2 runs (4 atoms): 25 s (3,920 k-points) and 69 s (10,108 k-points) on 16 vCPUs (AMD EPYC).", "r²SCAN+rVV10 single point (4 atoms, 2,112 k-points): 32 s on 16 vCPUs (AMD EPYC).", "Together these used 34 vCPU-minutes."]}}